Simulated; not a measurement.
{"formula": "AgPF6", "space_group": "Fm-3m", "property": "Seebeck coefficient against doping and temperature", "of": {"carriers": "electrons"}, "method": {"name": "Boltzmann equation at a constant relaxation time, on r²SCAN's bands with spin–orbit coupling", "program": "The DFT code and BoltzTraP2 26.3.1", "known_error": "In our only tests with gaps over 1 eV in r²SCAN, on three oxides and TiCoSb, whose gaps reach 2.2 eV, it fell short of all 14 measured coefficients, typically by a third."}, "notes": ["BoltzTraP2 interpolated the bands from 32 k-points that symmetry leaves distinct, and misses further points near the edges by about 1 meV.", "Each mass is that of one parabolic band with as many electrons and the same conductivity or Seebeck coefficient.", "While one sign of carrier conducts, the coefficient depends on how the relaxation time changes with energy, and not on its length. The second set of values has scattering in proportion to the density of states, which in doped crystals missed measurements by more, nearly always falling short, and sometimes had the wrong sign.", "The highest power factor is sought among the dopings of 10¹⁷ to 10²¹ per cm³ that give the coefficient the carriers' own sign, and leave the Fermi level within 0.5 eV of the gap.", "Doping only moves the Fermi level in the static crystal's bands, which is crude at 10²¹ per cm³. Phonon drag and polarons are left out, and whether the crystal can be so doped or so heated isn't calculated.", "The remaining notes are on the crystal's structure and ground state.", "r²SCAN puts Cu's and Ag's filled d levels too high, so such a compound's gap is typically 1 to 2 eV too narrow, and can close."], "caution": "Some of these results are doubtful; see the notes after them.", "structure": {"cell": {"a": 8.142}, "sites": [["Ag", "4a", 0, 0, 0], ["P", "4b", 0.5, 0.5, 0.5], ["F", "24e", 0.3014, 0, 0]], "relaxed_in": "r²SCAN", "starting_structure": "a calculated one from the Materials Project"}, "values": {"net_doping_per_cm3": [1e+18, 1e+19, 1e+20, 1e+21], "seebeck_coefficient_microvolt_per_K": {"300 K": [-437, -244, -86, null], "600 K": [-527, -330, -149, null], "900 K": [-580, -383, -194, null]}, "seebeck_coefficient_with_scattering_by_density_of_states_microvolt_per_K": {"300 K": [-388, -200, -59, null], "600 K": [-479, -284, -112, null], "900 K": [-532, -335, -151, null]}, "conductivity_over_relaxation_time_1e18_per_ohm_m_s": {"300 K": [0.043, 0.43, 4.2, null], "600 K": [0.042, 0.42, 4.2, null], "900 K": [0.042, 0.42, 4.1, null]}, "fermi_level_above_the_conduction_band_bottom_eV": {"300 K": [-0.07, 0.0, 0.12, null], "600 K": [-0.19, -0.06, 0.1, null], "900 K": [-0.33, -0.15, 0.06, null]}, "conductivity_mass_in_electron_masses": {"300 K": [0.65, 0.65, 0.67, null], "600 K": [0.66, 0.67, 0.68, null], "900 K": [0.68, 0.68, 0.69, null]}, "seebeck_mass_in_electron_masses": {"300 K": [0.64, 0.64, 0.65, null], "600 K": [0.65, 0.65, 0.65, null], "900 K": [0.65, 0.65, 0.65, null]}, "highest_power_factor_over_relaxation_time_1e10_W_per_m_K2_s": {"300 K": 3.4, "600 K": 9.4, "900 K": 17}, "doping_at_that_power_factor_per_cm3": {"300 K": 5e+19, "600 K": 1e+20, "900 K": 2e+20}, "seebeck_coefficient_at_that_power_factor_microvolt_per_K": {"300 K": -130, "600 K": -131, "900 K": -134}, "gap_of_these_bands_eV": 3.8}, "ground_state": {"method": "r²SCAN", "program": "dft", "energy_above_hull_meV_per_atom": 34, "magnetic_order": "none"}, "notes_on_the_results": {"notes": ["The bands have a gap of 3.80 eV, against a gap of 3.90 eV without spin–orbit coupling.", "Within 0.3 eV of their bottom, the conduction bands have minima at Γ (one valley).", "A null Seebeck coefficient at one doping is where the Fermi level would lie over 0.5 eV beyond the gap, which wasn't calculated.", "The remaining notes are on the crystal's structure and ground state.", "The crystal lies 34 meV per atom above another structure of this formula, one from Alexandria in space group R-3."]}, "run_times": {"this_property": ["r²SCAN+SOC single point with band energies, 2 runs (8 atoms, 4×4×4 k-mesh): 5 s (bands at 2 k-points) and 9 s (bands at 20 k-points) on 4 vCPUs (AMD EPYC).", "r²SCAN+SOC single point with band energies (8 atoms, 4×4×4 k-mesh, bands at 42 k-points): 6 s on 16 vCPUs (AMD EPYC).", "BoltzTraP2, band interpolation and Boltzmann transport (8 atoms, 6 bands, 32 irreducible k-points): 6 s on 4 vCPUs (AMD EPYC).", "BoltzTraP2, band interpolation and search for valleys (8 atoms, 6 bands, 32 irreducible k-points): 4 s on 4 vCPUs (AMD EPYC).", "Together these used 3.2 vCPU-minutes."]}}